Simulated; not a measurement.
{"formula": "K2NaUBr6", "space_group": "P2_1/c", "property": "band gap", "method": {"name": "HSE06, without phonons or spin–orbit coupling", "program": "dft", "known_error": "We have no test on such magnets, and in our tests on four magnetic dioxides of actinides HSE06 missed the measured gap by 0.3 eV on average."}, "notes": ["The least direct gap is taken within one spin.", "Spin–orbit coupling, which is left out, splits a partly filled f shell, and may change this gap markedly.", "Coordinates of k are in the reciprocal axes of the conventional cell.", "The remaining notes are on the crystal's structure and ground state.", "The ground state's moments on uranium are the spins alone, without the orbital moments that spin–orbit coupling brings. The real moments on uranium, and their order, may be quite different, or they may vanish.", "r²SCAN+U can choose the wrong magnetic order, or give one to a crystal that really has none."], "caution": "The crystal's structure or ground state is in some doubt; see the notes after the results.", "structure": {"cell": {"a": 7.638, "b": 8.176, "c": 13.329, "beta": 123.71}, "sites": [["K", "4e", 0.214, 0.084, 0.7457], ["Na", "2a", 0, 0, 0], ["U", "2d", 0.5, 0, 0.5], ["Br", "4e", 0.132, 0.1915, 0.4422], ["Br", "4e", 0.2543, 0.6984, 0.439], ["Br", "4e", 0.3701, 0.0372, 0.2499]], "relaxed_in": "r²SCAN+U (U = 1 eV on uranium)", "starting_structure": "a calculated one from the Alexandria database"}, "values": {"band_gap_eV": 3.16, "gap_type": "indirect, but nearly direct", "valence_top_at": "zone-boundary point k = (0.5, 0, 0)", "conduction_bottom_at": "Γ", "least_direct_gap_eV": 3.17, "least_direct_gap_at": "Γ", "band_gap_with_spin_orbit_eV": null, "sizes_of_the_largest_moments_within_atomic_spheres_μB": {"U": 2.78}}, "ground_state": {"method": "r²SCAN+U", "program": "dft", "energy_above_hull_meV_per_atom": 21, "band_gap_eV": 2.63, "band_gap_with_spin_orbit_eV": 2.43, "magnetic_order": "ferromagnetic", "kind_of_order_is_decided_in_this_method": false}, "notes_on_the_results": {"notes": ["Both edges belong to the majority spin.", "HSE06 with spin–orbit coupling isn't set up here for magnets. The change that the coupling makes in r²SCAN+U would leave a gap of 2.95 eV, but what it does to this partly filled shell there needn't hold in HSE06.", "The remaining notes are on the crystal's structure and ground state.", "The magnetic order is undecided, since the lowest states are too close to rank with confidence. The spins lie 7.6 Å or more apart and hardly couple, so they would be paramagnetic at all but the lowest temperatures."]}, "run_times": {"this_property": ["HSE06 single point with band energies, 2 runs (20 atoms, 12 k-points, bands at 9 k-points, spin-polarised): 7.2 to 9.9 min each on 32 vCPUs (Intel Xeon).", "PBEsol+U single point, 2 runs (20 atoms, 4 k-points, spin-polarised): 24 s to 5.1 min each on 4 vCPUs (Intel Xeon).", "PBEsol+U search for the lowest filling of the orbitals (20 atoms, 4 k-points, spin-polarised, light settings): 4.7 min on 4 vCPUs (Intel Xeon).", "Together these used 9.8 vCPU-hours."]}}